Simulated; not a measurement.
{"formula": "CuTa2O6", "space_group": "Immm", "property": "orbital make-up of the electronic states", "method": {"name": "r²SCAN+U (U = 3 eV on Cu), with Löwdin's projections of the states", "program": "our DFT code", "known_error": "In our tests on eleven compounds of Cr to Ni, VASP's U, which acts on other orbitals than our DFT code's, gave the d states 1 to 9 points more of the valence edge, in one made the lowest empty state another band's, and moved the d states' centre up by up to 0.4 eV and the anion's p down by up to 0.6 in the five where those were compared, while another choice of orbitals often changes a share by 10 to 60% of itself."}, "notes": ["Our DFT code projects the states on free atoms' orbitals, made orthogonal by Löwdin's method, and our own script averages over energy, so counts and shares are approximate.", "A shell's centre is the mean energy of the middle 80% of its filled states, over all its element's atoms, and its marks are the means around their 10% and 90% points. Its count includes its share of the bonds, so a formally empty shell has one too.", "What a shell has below the lowest energy that is counted, as in the 2s bands of N, O and F, is left out, so its count can be short.", "Energies are from the valence-band top, and states are counted down to −12 eV. A shell may have gaps between its marks, so its centre is a mean and needn't be a level. Weight in a distant band can pull a mark far out, and the centre too.", "The U lowers the filled states of the shell that it acts on and raises the empty ones, so these figures depend on its size.", "The shares of the highest filled and the lowest empty state are means over any states that are degenerate with them. Those within 0.3 eV can differ, since a flatter band nearby can outweigh that state.", "The rest of the states lies in shells that aren't named, such as most elements' outer s, or in no orbital, as between the atoms. Most metals' empty p shells aren't projected on, so their neighbours' counts and shares take in part of that weight.", "These states are calculated without spin–orbit coupling, which would split Ta 5d.", "The remaining notes are on the crystal's structure and ground state.", "In our tests on ten oxides and oxychlorides of divalent Cu, the gap in r²SCAN with a U missed measured ones by 0.4 eV on average, and was from 1.0 too narrow to 0.4 too wide.", "r²SCAN+U can choose the wrong magnetic order, or give one to a crystal that really has none."], "caution": "The crystal's structure or ground state is in some doubt; see the notes after the results.", "structure": {"cell": {"a": 7.46, "b": 7.554, "c": 7.563}, "sites": [["Cu", "2a", 0, 0, 0], ["Cu", "2c", 0.5, 0.5, 0], ["Ta", "8k", 0.25, 0.25, 0.25], ["O", "8l", 0, 0.3028, 0.2056], ["O", "8m", 0.1926, 0, 0.1784], ["O", "8n", 0.3128, 0.3153, 0]], "relaxed_in": "r²SCAN+U (U = 3 eV on Cu)", "starting_structure": "a calculated one from the Materials Project"}, "values": {"filled_shells": {"Cu 3d": {"electrons_per_atom": 9.2, "centre_eV": -3.43, "lower_mark_eV": -5.5, "upper_mark_eV": -1.5}, "Ta 5d": {"electrons_per_atom": 2.3, "centre_eV": -3.85, "lower_mark_eV": -5.6, "upper_mark_eV": -1.5}, "O 2p": {"electrons_per_atom": 4.9, "centre_eV": -2.58, "lower_mark_eV": -5.3, "upper_mark_eV": -0.6}}, "shares_within_0.3_eV_of_the_valence_band_top_percent": {"O 2p": 87, "Cu 3d": 9, "Ta 5d": 2, "the rest": 2}, "shares_within_0.3_eV_of_the_conduction_band_bottom_percent": {"Cu 3d": 60, "O 2p": 20, "Ta 5d": 17, "the rest": 3}, "shares_of_the_highest_filled_state_percent": {"O 2p": 86, "Cu 3d": 10, "Ta 5d": 1, "the rest": 2}, "shares_of_the_lowest_empty_state_percent": {"Cu 3d": 61, "Ta 5d": 25, "O 2p": 11, "the rest": 3}}, "ground_state": {"method": "r²SCAN+U", "program": "our DFT code", "energy_above_hull_meV_per_atom": 18, "magnetic_order": "antiferromagnetic"}, "notes_on_the_results": {"notes": ["The remaining notes are on the crystal's structure and ground state.", "The crystal lies 18 meV per atom above another structure of this formula, one from OQMD in space group Pmmm.", "The electrons with a U may settle in several states, and this is the lowest that a search found in this cell."]}, "run_times": {"this_property": ["Our DFT code, r²SCAN+U single point with density of states (36 atoms, 4×4×4 k-mesh, 8×8×8 k-mesh for the density of states, spin-polarised): 2.8 min on 16 vCPUs (AMD EPYC)."]}}